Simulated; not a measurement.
{"formula": "CrSO4·3H2O", "space_group": "Cc", "property": "electronic permittivity and Born charges", "method": {"name": "HSE06 perturbation theory, with the ions held, on the structure from r²SCAN+U (U = 1 eV on Cr), in its magnetic order", "program": "dft", "known_error": "In our tests of HSE06 on 15 magnetic insulators, beside four in which it gave no value or didn't finish, the electronic permittivity was typically 6% from the measured one, and no crystal's mean error was much over 10%, except in two compounds of Eu, whose values were 20 and 51% too high, but no tested crystal was molecular or hydrogen-bonded."}, "notes": ["The indices and the reflectance, at normal incidence, hold well below the gap and above the vibrations, and the polarisability is by Clausius and Mossotti's relation. A single permittivity is a mean over directions, and the single index and the reflectance follow from the mean electronic permittivity. The principal indices are listed lowest first, and the birefringence is their spread.", "Tensors have x along a and y in the plane of a and b, and a Born tensor is that of the atom at its site's listed position, with a row for each direction of the field. An element's sites are numbered in the structure's order.", "The structure's stability wasn't tested in HSE06.", "The remaining notes are on the crystal's structure and ground state.", "In our tests on oxides, the gap in r²SCAN with a U missed measured ones by 0.5 eV on average, and was about as often too wide as too narrow.", "r²SCAN+U can choose the wrong magnetic order, or give one to a crystal that really has none."], "values": {"electronic_permittivity": 2.43, "refractive_index": 1.56, "principal_refractive_indices": [1.542, 1.551, 1.579], "birefringence": 0.037, "reflectance_below_the_gap": 0.047, "electronic_polarisability_Å3_per_formula_unit": 10.7, "electronic_permittivity_tensor": [[2.38, 0, -0.02], [0, 2.41, 0], [-0.02, 0, 2.49]], "born_charges_e": [{"site": "Cr", "mean": 2.17, "tensor": [[2.23, -0.04, 0.02], [0.01, 2.04, 0.04], [0.11, -0.02, 2.25]]}, {"site": "H1", "mean": 0.66, "tensor": [[0.72, 0.2, -0.41], [0.12, 0.44, -0.21], [-0.44, -0.35, 0.81]]}, {"site": "H2", "mean": 0.58, "tensor": [[0.72, -0.2, 0.31], [-0.15, 0.54, -0.14], [0.23, -0.14, 0.48]]}, {"site": "H3", "mean": 0.68, "tensor": [[0.31, 0.05, -0.11], [0.04, 0.36, 0.02], [-0.07, -0.04, 1.38]]}, {"site": "H4", "mean": 0.56, "tensor": [[0.49, 0.18, 0.03], [0.17, 0.85, -0.04], [0.03, -0.06, 0.33]]}, {"site": "H5", "mean": 0.67, "tensor": [[0.67, 0.01, -0.55], [0.05, 0.3, -0.01], [-0.38, 0.05, 1.04]]}, {"site": "H6", "mean": 0.72, "tensor": [[0.59, -0.39, 0.39], [-0.3, 0.99, -0.5], [0.24, -0.38, 0.59]]}, {"site": "S", "mean": 3.68, "tensor": [[3.61, -0.06, 0.03], [-0.01, 3.59, 0.1], [-0.08, -0.12, 3.85]]}, {"site": "O1", "mean": -1.56, "tensor": [[-1.99, 0.66, 0.22], [0.71, -1.42, 0.07], [0.26, 0.12, -1.28]]}, {"site": "O2", "mean": -1.05, "tensor": [[-0.96, -0.2, 0.05], [-0.19, -0.92, 0.07], [0.03, 0.23, -1.25]]}, {"site": "O3", "mean": -1.59, "tensor": [[-1.01, -0.28, -0.1], [-0.32, -1.86, -0.57], [-0.11, -0.63, -1.89]]}, {"site": "O4", "mean": -1.09, "tensor": [[-1.16, -0.11, 0.01], [-0.07, -0.79, 0.12], [0.09, 0.15, -1.31]]}, {"site": "O5", "mean": -1.25, "tensor": [[-1.47, 0.18, 0.15], [0.14, -1.09, 0.13], [0.06, 0.07, -1.19]]}, {"site": "O6", "mean": -1.64, "tensor": [[-1.06, 0.08, -0.51], [0.09, -1.31, 0.45], [-0.56, 0.46, -2.54]]}, {"site": "O7", "mean": -1.56, "tensor": [[-1.68, -0.55, 0.46], [-0.57, -1.72, 0.17], [0.58, 0.24, -1.27]]}]}, "structure": {"cell": {"a": 5.629, "b": 13.271, "c": 7.485, "beta": 95.21}, "sites": [["Cr", "4a", 0, 0.134, 0], ["H", "4a", 0.0863, 0.1051, 0.3567], ["H", "4a", 0.0501, 0.3349, 0.5352], ["H", "4a", 0.1855, 0.3092, 0.7253], ["H", "4a", 0.2341, 0.1977, 0.2926], ["H", "4a", 0.3654, 0.0812, 0.7924], ["H", "4a", 0.3894, 0.0252, 0.9793], ["S", "4a", 0.2387, 0.3832, 0.0808], ["O", "4a", 0.021, 0.4406, 0.1118], ["O", "4a", 0.1685, 0.1321, 0.2562], ["O", "4a", 0.1829, 0.3005, 0.9518], ["O", "4a", 0.1996, 0.3091, 0.595], ["O", "4a", 0.3207, 0.0859, 0.9165], ["O", "4a", 0.3313, 0.3351, 0.2544], ["O", "4a", 0.4208, 0.4506, 0.0158]], "relaxed_in": "r²SCAN+U (U = 1 eV on Cr)", "starting_structure": "a measured one from the Crystallography Open Database"}, "ground_state": {"method": "r²SCAN+U", "program": "dft", "energy_above_hull_meV_per_atom": 62, "magnetic_order": "antiferromagnetic"}, "run_times": {"this_property": ["HSE06 single point (60 atoms, 8 k-points, spin-polarised): 6.0 min on 16 vCPUs (Intel Xeon).", "HSE06 DFPT permittivity and Born charges with their ground state (60 atoms, 8 k-points, further k-points of its own for the field's response, spin-polarised): 12 min on 32 vCPUs (Intel Xeon).", "Together these used 8.3 vCPU-hours."]}}